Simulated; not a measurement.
{"formula": "Cs3As5O9", "space_group": "P31m", "property": "surface energy and band edges", "of": {"face": "(0 0 0 1)", "terminations": ["half a plane of Cs, with 3 O at 1.44 Å beneath it as cut", "half a plane of Cs, with 6 O at 2.24 Å beneath it as cut"]}, "method": {"name": "r²SCAN on a slab", "program": "dft"}, "notes": ["The cut leaves half of one plane on each side, and a face that ends in a whole plane can have very different values.", "The cut breaks 16.4 Cs–O (3.04 to 3.39 Å) and 4.7 Cs–As (3.94 Å) bonds per nm², for the two new faces together.", "The slab's two sides differ, so its energy and stress are their means, and any pair of numbers is in the order of the terminations.", "The slab is bare and stoichiometric. A learned potential (PET-OMat) chose its cut.", "The remaining notes are on the crystal's structure and ground state.", "The gap in r²SCAN is typically 20 to 30% too narrow, by our tests."], "caution": "Some of these results are doubtful; see the notes after them.", "structure": {"cell": {"a": 8.586, "c": 6.039}, "sites": [["Cs", "3c", 0.3703, 0, 0], ["As", "2b", "1/3", "2/3", 0.473], ["As", "3c", 0.7385, 0, 0.5046], ["O", "3c", 0.6822, 0, 0.2386], ["O", "6d", 0.1839, 0.7123, 0.629]], "relaxed_in": "r²SCAN", "starting_structure": "a measured one from the Crystallography Open Database", "slab": {"atoms": 102, "thickness_A": 18.1, "surface_cell": {"a": 8.59, "b": 14.87, "gamma": 90.0}}}, "values": {"mean_surface_energy_J_per_m2": null, "ionisation_energy_eV": null, "electron_affinity_eV": null}, "ground_state": {"method": "r²SCAN", "program": "dft", "energy_above_hull_meV_per_atom": 0, "magnetic_order": "none"}, "notes_on_the_results": {"notes": ["Those differ slightly, which adds to the error of any difference between the runs, and can by itself fail a check.", "As cut, the slab has an electric field inside, from a polar cut or from charge that passes between its sides, and it wasn't relaxed. Another termination of this face needn't have one. Such a field tilts a slab's levels, and makes its energy depend on its thickness. So its figures are unreliable, and none is given as a value."], "on_the_method": {"known_error": "None applies, since it gives no value."}}, "run_times": {"this_property": ["The learned potential PET-OMat, first guess at the structure, which DFT may not use (17 atoms): 13 s on 4 vCPUs (AMD EPYC).", "The learned potential PET-OMat, screening and relaxations of candidate slabs, 5 runs (at most 128 atoms): from 2.2 min (1 face) to 12 min (13 faces) on 16 vCPUs, summing to 31 min.", "r²SCAN single point, 15 runs: from 15 s (34 atoms, 24 k-points) to 11 min (170 atoms, 20 k-points, cell with vacuum) on 16 vCPUs (AMD EPYC), summing to 40 min.", "r²SCAN single point, 6 runs: from 20 s (17 atoms, 36 k-points) to 39 s (34 atoms, 16 k-points) on 4 vCPUs (AMD EPYC), summing to 2.8 min.", "r²SCAN relaxation in a fixed cell, 3 runs (cell with vacuum): from 71 s (51 atoms, 6 k-points, 9 steps) to 84 s (85 atoms, 6 k-points, 9 steps) on 16 vCPUs (AMD EPYC), summing to 3.9 min.", "r²SCAN single point (102 atoms, 6 k-points, cell with vacuum): 6.6 min on 16 vCPUs (AMD EPYC).", "r²SCAN single point (102 atoms, 28 k-points, cell with vacuum): 13 min on 32 vCPUs (AMD EPYC).", "r²SCAN single point with band energies (85 atoms, 8 k-points, bands at 14 k-points, cell with vacuum): 2.2 min on 16 vCPUs (AMD EPYC).", "r²SCAN single point with band energies, 2 runs (17 atoms, bands at 1 k-point): 10 s (12 k-points) and 11 s (24 k-points) on 4 vCPUs (AMD EPYC).", "HSE06 single point with band energies (17 atoms, 12 k-points, bands at 1 k-point): 13 s on 16 vCPUs (AMD EPYC).", "HSE06 single point (51 atoms, 2 k-points, cell with vacuum): 45 s on 16 vCPUs (AMD EPYC).", "Together these used 30 vCPU-hours.", "These runs were for 6 cuts of its faces together."]}}